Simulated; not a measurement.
{"material": "amorphous Nd₀.₇Al₀.₃O₁.₅ on 4H-SiC", "family": "amorphous insulators on GaN and silicon carbide", "design": {"channel": "4H-SiC", "host": "Nd", "guest": "Al", "share": 0.3, "nitrogen": 0}, "what": "one cell of amorphous Nd₀.₇Al₀.₃O₁.₅", "formula": "Al12Nd28O60", "method": "Quenched from the melt with the learned potential PET-MAD, which also gave the vibrations, and relaxed with its cell in r²SCAN (our DFT code). The gap with vibrations is from one snapshot, so its difference from the gap at rest is noisy. A gap is at Γ. It passes over one filled level for every 20 anions, and up to as many empty ones that are spread over fewer than ten atoms. The optical permittivity is from r²SCAN in VASP.", "check_against_measurements": {"summary": "Barriers for holes were compared with 18 photoemission values from three groups, mostly of simple oxides on GaN. A change of insulator within one group's values was 0.63 eV off, against 1.03 eV for predicting no change, but among the metal oxides alone it was hardly better than predicting no change. Barriers for electrons failed the same check (1.6 eV off, no better than no change), and oxynitrides, the interface's own dipole and the other properties are unchecked.", "properties": {"barrier for holes": {"bar": "missed, with an error in a change of 0.63 eV, where 0.5 was allowed and predicting no change gives 1.03", "least_change_taken_as_resolved": "0.65 eV"}}, "failed": {"barrier for electrons": "an error in a change of 1.63 eV, against a bar of 0.50 and 1.60 for predicting no change"}}, "known_limit": "Against 12 measured cases on GaN and SiC, ten of this method's conduction edges were within about 0.8 eV, as often high as low. MgO's was about 3 eV too low, and that of an oxide of Al and Ti 1.5 eV too high. So a change in the barrier for electrons between insulators was no better than predicting none. Where our DFT code holds a lanthanide's 4f shell in the core, it uses pslibrary's PAW files with an added f projector. That projector was set by agreement with VASP, so a repeat in VASP isn't wholly independent.", "caveats": ["The learned potential treated Nd as La. DFT has Nd with its 4f shell in the core, so the edges leave out any 4f levels.", "By our own rule, a cell is partly crystallised if its cations' strongest Bragg peak is over half a perfect crystal's. Glassy ones have 0.15 to 0.4 of it, and some lie between.", "The hybrid's gaps of these glasses can miss those of real films by about 2 eV either way. Silica's is 9.9 eV against a measured 8.9 (Afanas'ev and Stesmans, 2000), and MgO's barriers on GaN are 2.3 eV for holes and 0.1 for electrons, against a measured 1.2 and 2.8 (Supardan and colleagues, 2019)."], "quench_ps": 13.8, "partly_crystallised": false, "density_g_cm3": 5.727, "optical_permittivity_zz": 3.674, "gap_ev": {"r2scan": 4.067, "hse06": 5.037, "dielectric_dependent_pbe0": 5.97, "dielectric_dependent_pbe0_with_vibrations": 5.73}, "cations": {"Al": {"anions_around": 4.083, "median_bond_angstrom": 1.775}, "Nd": {"anions_around": 6.536, "median_bond_angstrom": 2.429}}, "largest_force_left_ev_angstrom": 0.05, "structure_from_learned_potential": {"lattice_angstrom": [[11.75, 0.0, 0.0], [0.0, 11.75, 0.0], [0.0, 0.0, 11.75]], "sites_fractional": [["Al", 0.6235, 0.9446, 0.3083], ["O", 0.891, 0.1028, 0.9954], ["O", 0.654, 0.0362, 0.9333], ["Nd", 0.7814, 0.3606, 0.3946], ["Al", 0.1992, 0.49, 0.1188], ["Nd", 0.2389, 0.0252, 0.6755], ["Nd", 0.706, 0.7753, 0.0525], ["Nd", 0.8241, 0.63, 0.5241], ["O", 0.5737, 0.3248, 0.7252], ["O", 0.01, 0.3387, 0.8133], ["O", 0.439, 0.582, 0.4772], ["Nd", 0.0752, 0.0739, 0.3713], ["O", 0.7771, 0.9184, 0.3478], ["Nd", 0.3515, 0.8537, 0.3987], ["O", 0.2557, 0.3981, 0.2202], ["Nd", 0.5426, 0.1405, 0.656], ["Nd", 0.3399, 0.6626, 0.6462], ["O", 0.5727, 0.8251, 0.3981], ["Al", 0.2597, 0.2656, 0.5082], ["Nd", 0.5093, 0.2078, 0.3215], ["O", 0.6531, 0.95, 0.1538], ["O", 0.8226, 0.3199, 0.1909], ["Nd", 0.9221, 0.576, 0.2241], ["O", 0.1011, 0.1838, 0.1574], ["Nd", 0.0803, 0.0118, 0.0351], ["Al", 0.4869, 0.4147, 0.8036], ["O", 0.4305, 0.8294, 0.586], ["O", 0.9258, 0.5218, 0.6618], ["Nd", 0.7912, 0.0818, 0.5078], ["Al", 0.5864, 0.0595, 0.0672], ["Al", 0.2189, 0.2524, 0.2253], ["O", 0.6399, 0.9614, 0.6024], ["Nd", 0.1848, 0.4397, 0.8499], ["O", 0.8696, 0.5029, 0.0315], ["Al", 0.8923, 0.8456, 0.2875], ["Al", 0.3672, 0.0302, 0.1729], ["O", 0.1443, 0.8283, 0.9645], ["Nd", 0.6729, 0.392, 0.0696], ["O", 0.754, 0.57, 0.3365], ["O", 0.2856, 0.563, 0.022], ["Nd", 0.4535, 0.9014, 0.8868], ["O", 0.7389, 0.5669, 0.7997], ["O", 0.6549, 0.7266, 0.6209], ["O", 0.4436, 0.7869, 0.0504], ["O", 0.658, 0.0893, 0.3451], ["Nd", 0.0407, 0.4009, 0.567], ["Nd", 0.2514, 0.5519, 0.3729], ["O", 0.1162, 0.4101, 0.0288], ["O", 0.5694, 0.4021, 0.3343], ["O", 0.6121, 0.5965, 0.1085], ["O", 0.9556, 0.4759, 0.4121], ["O", 0.1793, 0.8389, 0.711], ["Nd", 0.5642, 0.6099, 0.3072], ["O", 0.2434, 0.9477, 0.1817], ["O", 0.899, 0.7647, 0.6732], ["Nd", 0.9222, 0.626, 0.8456], ["Al", 0.7706, 0.1301, 0.9043], ["O", 0.7034, 0.4709, 0.5561], ["O", 0.7978, 0.0943, 0.7587], ["O", 0.2028, 0.9585, 0.4788], ["O", 0.8524, 0.7539, 0.1751], ["O", 0.3469, 0.4071, 0.7597], ["O", 0.4025, 0.2183, 0.5193], ["O", 0.8966, 0.1659, 0.3673], ["O", 0.2489, 0.4153, 0.5201], ["O", 0.9509, 0.7507, 0.3896], ["Nd", 0.2556, 0.7552, 0.1185], ["O", 0.5093, 0.5597, 0.745], ["Al", 0.1881, 0.762, 0.8387], ["Al", 0.5764, 0.8351, 0.5507], ["O", 0.1323, 0.5981, 0.2004], ["Nd", 0.7769, 0.3794, 0.724], ["O", 0.839, 0.7933, 0.9131], ["Nd", 0.0559, 0.8202, 0.5527], ["O", 0.9756, 0.9595, 0.2272], ["O", 0.409, 0.0431, 0.7557], ["O", 0.5199, 0.4199, 0.9465], ["Nd", 0.5139, 0.4141, 0.5408], ["O", 0.3389, 0.7386, 0.8392], ["O", 0.3602, 0.6921, 0.2791], ["Nd", 0.8119, 0.106, 0.2032], ["O", 0.1968, 0.2317, 0.3751], ["O", 0.6469, 0.2363, 0.513], ["O", 0.6201, 0.1897, 0.1304], ["O", 0.3441, 0.1742, 0.2033], ["Nd", 0.9939, 0.1547, 0.7288], ["O", 0.4429, 0.0296, 0.044], ["O", 0.4632, 0.9911, 0.2855], ["Al", 0.6288, 0.6502, 0.7488], ["O", 0.1291, 0.626, 0.8071], ["O", 0.8888, 0.2767, 0.5873], ["Nd", 0.7722, 0.8834, 0.7558], ["O", 0.1254, 0.068, 0.8444], ["O", 0.7625, 0.2801, 0.9174], ["O", 0.9765, 0.012, 0.5645], ["Nd", 0.4652, 0.6132, 0.9651], ["O", 0.1593, 0.2076, 0.606], ["O", 0.6032, 0.764, 0.8477], ["Nd", 0.951, 0.3155, 0.0238], ["O", 0.2174, 0.7032, 0.4957]]}, "structure_after_r2scan": {"lattice_angstrom": [[11.827, 0.065, 0.082], [0.065, 11.466, -0.034], [0.082, -0.034, 11.382]], "sites_fractional": [["Al", 0.6221, 0.9439, 0.3099], ["O", 0.89, 0.1045, 0.9988], ["O", 0.6555, 0.0349, 0.9241], ["Nd", 0.7825, 0.3615, 0.3906], ["Al", 0.2003, 0.489, 0.1147], ["Nd", 0.236, 0.025, 0.6811], ["Nd", 0.7067, 0.7716, 0.0524], ["Nd", 0.8281, 0.6333, 0.5195], ["O", 0.5767, 0.3164, 0.7324], ["O", 0.0041, 0.3393, 0.8108], ["O", 0.4359, 0.5751, 0.4772], ["Nd", 0.0723, 0.0822, 0.3717], ["O", 0.7773, 0.9218, 0.3505], ["Nd", 0.3532, 0.8487, 0.4051], ["O", 0.2646, 0.4005, 0.2184], ["Nd", 0.5354, 0.1397, 0.6505], ["Nd", 0.3337, 0.6504, 0.6464], ["O", 0.5752, 0.8177, 0.3972], ["Al", 0.2598, 0.277, 0.518], ["Nd", 0.509, 0.2127, 0.3132], ["O", 0.6542, 0.949, 0.1503], ["O", 0.8214, 0.318, 0.1852], ["Nd", 0.9263, 0.5797, 0.2219], ["O", 0.1034, 0.1841, 0.1623], ["Nd", 0.0794, 0.0099, 0.0408], ["Al", 0.4851, 0.4062, 0.8117], ["O", 0.4321, 0.8195, 0.5908], ["O", 0.9217, 0.5229, 0.6605], ["Nd", 0.7915, 0.0831, 0.5093], ["Al", 0.5864, 0.0614, 0.0616], ["Al", 0.2201, 0.2549, 0.2289], ["O", 0.635, 0.9643, 0.6034], ["Nd", 0.181, 0.4296, 0.8418], ["O", 0.8781, 0.5074, 0.0287], ["Al", 0.8936, 0.8479, 0.2873], ["Al", 0.3677, 0.0258, 0.1737], ["O", 0.1357, 0.8217, 0.97], ["Nd", 0.6779, 0.3992, 0.0645], ["O", 0.7546, 0.5737, 0.3305], ["O", 0.2822, 0.5668, 0.0154], ["Nd", 0.4546, 0.8983, 0.8835], ["O", 0.7382, 0.559, 0.8115], ["O", 0.6634, 0.7272, 0.6246], ["O", 0.4311, 0.7907, 0.0531], ["O", 0.6531, 0.0914, 0.3488], ["Nd", 0.0344, 0.4004, 0.5613], ["Nd", 0.2568, 0.5506, 0.3713], ["O", 0.1208, 0.4018, 0.0269], ["O", 0.5741, 0.4019, 0.3333], ["O", 0.6095, 0.5999, 0.1066], ["O", 0.9504, 0.4766, 0.406], ["O", 0.174, 0.8386, 0.7117], ["Nd", 0.5642, 0.6088, 0.3097], ["O", 0.2404, 0.9494, 0.1796], ["O", 0.9021, 0.7694, 0.6647], ["Nd", 0.923, 0.6229, 0.8439], ["Al", 0.773, 0.1294, 0.9017], ["O", 0.7038, 0.4795, 0.5573], ["O", 0.8063, 0.0884, 0.7534], ["O", 0.2037, 0.9633, 0.4776], ["O", 0.8565, 0.7572, 0.1702], ["O", 0.35, 0.4011, 0.7588], ["O", 0.4054, 0.2331, 0.5148], ["O", 0.8922, 0.1713, 0.365], ["O", 0.2351, 0.4297, 0.5367], ["O", 0.9543, 0.7491, 0.3879], ["Nd", 0.2519, 0.7547, 0.1211], ["O", 0.5099, 0.5551, 0.7468], ["Al", 0.1863, 0.7577, 0.8403], ["Al", 0.5762, 0.8314, 0.5538], ["O", 0.1324, 0.5971, 0.2038], ["Nd", 0.7762, 0.3751, 0.7188], ["O", 0.8376, 0.7906, 0.9103], ["Nd", 0.0594, 0.8245, 0.5491], ["O", 0.9758, 0.9649, 0.2283], ["O", 0.4049, 0.043, 0.7544], ["O", 0.5146, 0.4169, 0.958], ["Nd", 0.5255, 0.414, 0.5465], ["O", 0.3374, 0.7389, 0.8366], ["O", 0.364, 0.6903, 0.2784], ["Nd", 0.8081, 0.105, 0.2031], ["O", 0.189, 0.2457, 0.3837], ["O", 0.6589, 0.2424, 0.5208], ["O", 0.6201, 0.1943, 0.1269], ["O", 0.3442, 0.1726, 0.2112], ["Nd", 0.9943, 0.1522, 0.7261], ["O", 0.4446, 0.0322, 0.0403], ["O", 0.4632, 0.9869, 0.2886], ["Al", 0.6315, 0.6431, 0.7518], ["O", 0.1313, 0.6181, 0.8007], ["O", 0.8913, 0.2718, 0.5842], ["Nd", 0.7692, 0.8806, 0.7537], ["O", 0.1221, 0.0679, 0.848], ["O", 0.7664, 0.2835, 0.9131], ["O", 0.9808, 0.0173, 0.5569], ["Nd", 0.4606, 0.6142, 0.9653], ["O", 0.1637, 0.212, 0.6191], ["O", 0.6019, 0.7609, 0.854], ["Nd", 0.9519, 0.3146, 0.0214], ["O", 0.2177, 0.7054, 0.4928]]}, "run_times": ["r²SCAN and HSE06 on the channel's crystal in our DFT code (8 atoms): 8 s on 16 vCPUs (Intel Xeon).", "melt, quench and vibrations of the glass with PET-MAD, 6 runs (100 atoms): 1,075 to 3,062 s each on 4 vCPUs (AMD EPYC, Intel Xeon).", "r²SCAN relaxation of the glass in our DFT code, 6 runs (100 atoms): 158 to 390 s each on 16 vCPUs (AMD EPYC, Intel Xeon).", "levels of the glass in our DFT code, once with HSE06 and twice with dielectric-dependent PBE0, 6 runs (100 atoms): 225 to 413 s each on 16 vCPUs (AMD EPYC, Intel Xeon).", "melt and quench of the insulator on the channel with PET-MAD, 10 runs (280 atoms): 734 to 1,767 s each on 16 vCPUs (AMD EPYC, Intel Xeon).", "r²SCAN relaxation of the stack in our DFT code, 10 runs (376 atoms): 254 to 969 s each on 16 vCPUs (AMD EPYC, Intel Xeon)."]}